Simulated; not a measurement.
{"formula": "Na2S", "space_group": "Fm-3m", "property": "relaxed structure and ground state", "method": {"name": "LAK", "program": "VASP 6.6.1", "in_general": "The crystal is relaxed with density functional theory in VASP, a plane-wave PAW code, using LAK, a meta-GGA functional, with spin. DFT starts from a learned potential's guess (PET-MAD or PET-OMat) where that lies near the starting structure, and from the starting structure too where the guess goes far. A few collinear magnetic orders are tried wherever a moment survives, and the relaxation keeps the starting symmetry unless such an order lowers it. All this is at 0 K, for perfectly ordered crystals, without zero-point energy, spin–orbit coupling, a Hubbard U or long-range dispersion forces. VASP gives the energies, forces and stresses, and our own optimiser moves the atoms and the cell, with the stress corrected for the finite cutoff."}, "structure": {"cell": {"a": 6.466}, "sites": [["Na", "8c", 0.25, 0.25, 0.25], ["S", "4a", 0, 0, 0]], "relaxed_in": "LAK", "starting_structure": "a measured one from the Crystallography Open Database", "before_relaxation": {"space_group": "Fm-3m", "cell": {"a": 6.547}, "sites": [["Na", "8c", 0.25, 0.25, 0.25], ["S", "4a", 0, 0, 0]]}}, "values": {"volume_Å3_per_atom": 22.52, "density_g_per_cm3": 1.92, "formation_energy_eV_per_atom": -1.314, "band_gap_eV": 3.41, "least_direct_gap_eV": 3.41, "magnetic_order": "none"}, "measured": ["Measured at an unlisted temperature: a = 6.547 Å (Bonneau et al., Inorganic Chemistry 31, 2127, 1992; COD 4344366). The relaxed volume is 3.7% smaller."], "notes_on_the_results": {"notes": ["Relaxed Na₂S: space group Fm-3m, 3 atoms in the primitive cell, 22.52 Å³ per atom, 1.92 g/cm³", "Neighbours: Na has 4 S at 2.80 Å [NaS₄ tetrahedron]. S has 8 Na at 2.80 Å [SNa₈ cube]. The shortest Na–Na distance is 3.23 Å.", "Formation energy: −1.314 eV per atom, from bcc Na (space group Im-3m) and orthorhombic S₈ (space group Fddd).", "Magnetism: no moments survive from a start with parallel spins.", "Band gap (LAK): 3.41 eV, direct, at Γ."]}, "run_times": {"this_calculation": ["VASP, LAK single point, 2 runs (3 atoms): 27 s (4×4×4 k-mesh, spin-polarised, light settings) and 27 s (7×7×7 k-mesh) on 4 vCPUs (AMD EPYC).", "The learned potential PET-OMat, finite-difference Hessian to precondition DFT's relaxation (3 atoms): 13 s on 4 vCPUs (AMD EPYC).", "VASP, LAK relaxation (3 atoms, 4×4×4 k-mesh, 2 steps): 63 s on 4 vCPUs (AMD EPYC).", "VASP, LAK single point with band energies (3 atoms, 5×5×5 k-mesh, bands at 56 k-points): 69 s on 4 vCPUs (AMD EPYC).", "Together these used 13 vCPU-minutes."]}}